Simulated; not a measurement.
{"formula": "Sr2YGaCr2O7", "space_group": "Ima2", "property": "effective masses", "method": {"name": "r²SCAN+U without spin–orbit coupling or phonons, as the bare bands' conductivity masses, averaged over each edge's carriers at 300 K", "program": "The DFT code and BoltzTraP2 26.3.1", "known_error": "We have no test on magnets, whose masses depend strongly on the functional and the U."}, "notes": ["A carrier's mass is the harmonic mean over directions.", "The distance to the next band is the least at one k-point, among the states within 0.1 eV of the edge.", "The moments are held in their order, which a real crystal may have lost at 300 K. Another order, even of nearly the same energy, can halve or double a heavy mass.", "These masses can depend strongly on the U, and with the same U two codes differed by a quarter in one of our tests. Real carriers in such a crystal may hop as small polarons, which are left out.", "Coordinates of k are in the reciprocal axes of the conventional cell.", "The remaining notes are on the crystal's structure and ground state.", "In our tests on oxides, the gap in r²SCAN with a U missed measured ones by 0.5 eV on average, and was about as often too wide as too narrow.", "r²SCAN+U can choose the wrong magnetic order, or give one to a crystal that really has none."], "caution": "Some of these results are doubtful; see the notes after them.", "values": {"electron_mass_mₑ": 0.57, "electron_masses_by_direction_mₑ": {"along a": 0.32, "along c": 0.9, "along b": 0.94}, "electron_density_of_states_mass_mₑ": 0.63, "effective_density_of_conduction_states_at_300_K_per_cm3": 1.2e+19, "conduction_bottom_at": "zone-boundary point k = (1, 0, 0)", "distance_to_the_next_conduction_band_of_its_spin_eV": 0.81, "hole_mass_mₑ": 1.5, "hole_masses_by_direction_mₑ": {"along a": 0.56, "along b": 11, "along c": 11}, "hole_density_of_states_mass_mₑ": 6.6, "effective_density_of_valence_states_at_300_K_per_cm3": 4.2e+20, "valence_top_at": "near k = (1, 0, 0.25)", "distance_to_the_next_valence_band_of_its_spin_eV": 0.14}, "structure": {"cell": {"a": 22.565, "b": 5.592, "c": 5.477}, "sites": [["Sr", "8c", 0.1524, 0.0198, 0], ["Y", "4a", 0, 0, 0.0059], ["Ga", "4b", 0.25, 0.5703, 0.9692], ["Cr", "8c", 0.0686, 0.5009, 0.0086], ["O", "4b", 0.25, 0.6297, 0.6281], ["O", "8c", 0.0646, 0.2265, 0.2348], ["O", "8c", 0.0675, 0.7252, 0.2843], ["O", "8c", 0.1757, 0.0473, 0.5298]], "relaxed_in": "r²SCAN+U (U = 1 eV on Cr)", "starting_structure": "a calculated one from the Materials Project"}, "ground_state": {"method": "r²SCAN+U", "program": "dft", "energy_above_hull_meV_per_atom": 58, "magnetic_order": "antiferromagnetic"}, "notes_on_the_results": {"notes": ["HSE06 puts the valence top at zone-boundary point k = (1, 0, 0), so the holes' masses may differ from these."]}, "run_times": {"this_property": ["r²SCAN+U single point with band energies, 7 runs (26 atoms, 128 k-points, spin-polarised): from 46 s (bands at 1 k-point) to 4.5 min (bands at 281 k-points) on 16 vCPUs (AMD EPYC), summing to 16 min.", "BoltzTraP2, band interpolation and Boltzmann transport (26 atoms, 10 bands, 615 irreducible k-points): 17 s on 4 vCPUs (AMD EPYC).", "Together these used 4.4 vCPU-hours."]}}